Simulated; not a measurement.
{"formula": "Na2Fe2Cl7", "space_group": "P2_1", "property": "magnetic ground state among collinear orders", "method": {"name": "r²SCAN+U+rVV10 (U = 2.5 eV on Fe)", "program": "dft", "known_error": "On oxides and halides with a U in our tests, it told rightly whether a magnet has a net moment or is an antiferromagnet in 158 of 184, missed measured ordered moments by 0.3 μB on average, and gave an order to 10 of 11 that really have none. Its competing phases and elements may have used any of our builds. Put on one zero, their energies agreed within 0.13 meV per atom in nine of ten, but about one magnetic run in fifty ended in another state."}, "notes": ["The moments are spins alone, and a site's is that within a sphere whose radius is about 0.4 of its atom's shortest bond.", "A label such as Fe1 counts that element's sites, in the structure's order.", "In our tests on five chlorides and bromides, the gap in r²SCAN with a U was up to 1.5 eV too narrow.", "With a U, an order of the d orbitals can distort a crystal far more than it really does."], "caution": "Some of these results are doubtful; see the notes after them.", "structure": {"cell": {"a": 6.407, "b": 12.933, "c": 7.114, "beta": 96.57}, "sites": [["Na", "2a", 0.0754, 0, 0.1315], ["Na", "2a", 0.1741, 0.174, 0.6288], ["Fe", "2a", 0.3084, 0.4697, 0.4757], ["Fe", "2a", 0.4252, 0.7193, 0.8667], ["Cl", "2a", 0.1115, 0.5436, 0.2235], ["Cl", "2a", 0.1772, 0.6428, 0.6648], ["Cl", "2a", 0.2028, 0.3742, 0.7235], ["Cl", "2a", 0.2599, 0.8148, 0.052], ["Cl", "2a", 0.3377, 0.01, 0.4624], ["Cl", "2a", 0.3421, 0.2976, 0.2943], ["Cl", "2a", 0.4012, 0.0973, 0.9643]], "relaxed_in": "r²SCAN+U+rVV10 (U = 2.5 eV on Fe)", "starting_structure": "a calculated one from the Alexandria database"}, "values": {"magnetic_order": "ferrimagnetic", "kind_of_order_is_decided_in_this_method": false, "net_moment_μB_per_formula_unit": 1.0, "magnetisation_T": 0.04, "site_moments_μB": {"Fe1": -3.49, "Fe2": 3.88, "Cl6": 0.11, "Cl7": 0.14, "Cl4": 0.17, "Cl1": -0.04, "Cl2": 0.1}, "list_of_orders": [{"order": "the ground state's order (spins opposed in all of the Fe1–Fe2 pairs at 4.27 Å, all at 4.50 Å, all at 5.52 Å and all at 5.99 Å)", "energy_meV_per_magnetic_atom": -23}, {"order": "spins opposed in all of the Fe1–Fe2 pairs at 4.27 Å, all at 4.50 Å, none at 5.52 Å and none at 5.99 Å", "energy_meV_per_magnetic_atom": -23}, {"order": "spins opposed in all of the Fe1–Fe2 pairs at 4.27 Å, all at 4.50 Å, none at 5.52 Å and all at 5.99 Å", "energy_meV_per_magnetic_atom": -22}, {"order": "spins opposed in all of the Fe1–Fe2 pairs at 4.27 Å, all at 4.50 Å, all at 5.52 Å and none at 5.99 Å", "energy_meV_per_magnetic_atom": -21}, {"order": "parallel spins", "energy_meV_per_magnetic_atom": 0}]}, "ground_state": {"method": "r²SCAN+U+rVV10", "program": "dft", "energy_above_hull_meV_per_atom": 66}, "notes_on_the_results": {"notes": ["By their coarse meshes of k-points, the list's energies can be several meV off.", "The crystal's relaxation moved far from the starting structure.", "The crystal's relaxation began in space group P2_1/c with 22 atoms in the primitive cell, and didn't keep that symmetry.", "The magnetic order is undecided, since the lowest states are too close to rank with confidence. One of them has opposed spins and no net moment, and the values are for another. Spins are opposed in all of the Fe1–Fe2 pairs at 4.27 Å and in all at 4.50 Å.", "This is the lowest state found from 35 collinear starts. The list's distances and energies, per Fe, are from rougher runs with fewer k-points, on one structure close to the final one. With the two compared states relaxed and with the full k-points, this state lies 23 meV per Fe below parallel spins. The list leaves out further states, from −16.0 up.", "Parallel spins gain 46 meV per Fe by a distortion that changes the crystal's symmetry, to which an opposed order led, and the comparison allows for that.", "The electrons with a U may settle in several states, and this is the lowest that a search found in this cell. The orbitals with a U have less symmetry than the starting structure, and the atoms were free to follow."]}}